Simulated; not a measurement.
{"formula": "Ag2Al2TeSe3", "space_group": "C2", "property": "Seebeck coefficient against doping and temperature", "of": {"carriers": "electrons"}, "method": {"name": "Boltzmann equation at a constant relaxation time, on r²SCAN's bands with spin–orbit coupling and without rVV10", "program": "The DFT code and BoltzTraP2 26.3.1"}, "notes": ["BoltzTraP2 interpolated the bands from 391 k-points that symmetry leaves distinct, and misses further points near the edges by about 1 meV.", "Each mass is that of one parabolic band with as many electrons and the same conductivity or Seebeck coefficient.", "The values without an axis are for grains of all orientations side by side. In so low a symmetry the axes are the conductivity's principal ones, which are found anew at each doping and temperature.", "While one sign of carrier conducts, the coefficient depends on how the relaxation time changes with energy, and not on its length. The second set of values has scattering in proportion to the density of states, which in doped crystals missed measurements by more, nearly always falling short, and sometimes had the wrong sign.", "The highest power factor is sought among the dopings of 10¹⁷ to 10²¹ per cm³ that give the coefficient the carriers' own sign, and leave the Fermi level within 0.5 eV of the gap.", "Doping only moves the Fermi level in the static crystal's bands, which is crude at 10²¹ per cm³. Phonon drag and polarons are left out, and whether the crystal can be so doped or so heated isn't calculated.", "The remaining notes are on the crystal's structure and ground state.", "r²SCAN+rVV10 puts Cu's and Ag's filled d levels too high, so such a compound's gap is typically 0.6 to 1.1 eV too narrow, and can close."], "caution": "Some of these results are doubtful; see the notes after them.", "structure": {"cell": {"a": 12.573, "b": 6.013, "c": 6.137, "beta": 117.71}, "sites": [["Ag", "4c", 0.133, 0, 0.873], ["Al", "4c", 0.129, 0.5251, 0.3892], ["Te", "2a", 0, 0.2886, 0], ["Se", "2b", 0, 0.7369, 0.5], ["Se", "4c", 0.2495, 0.2697, 0.7107]], "relaxed_in": "r²SCAN+rVV10", "starting_structure": "a calculated one from the Open Quantum Materials Database"}, "values": {"net_doping_per_cm3": [1e+18, 1e+19, 1e+20, 1e+21], "seebeck_coefficient_microvolt_per_K": {"300 K": [-263, -100, -27, null], "600 K": [-354, -171, -54, null], "900 K": [-410, -221, -80, null]}, "seebeck_coefficient_with_scattering_by_density_of_states_microvolt_per_K": {"300 K": [-214, -64, -8, null], "600 K": [-299, -121, -18, null], "900 K": [-350, -163, -31, null]}, "seebeck_coefficient_by_axis_microvolt_per_K": {"best conducting": {"300 K": [-263, -100, -27, null], "600 K": [-353, -170, -53, null], "900 K": [-409, -220, -79, null]}, "second": {"300 K": [-263, -100, -27, null], "600 K": [-354, -171, -54, null], "900 K": [-411, -222, -80, null]}, "third": {"300 K": [-264, -101, -27, null], "600 K": [-355, -171, -54, null], "900 K": [-411, -221, -80, null]}}, "conductivity_over_relaxation_time_1e18_per_ohm_m_s": {"300 K": [0.16, 1.5, 11, null], "600 K": [0.15, 1.5, 11, null], "900 K": [0.14, 1.4, 11, null]}, "conductivity_over_relaxation_time_by_axis_1e18_per_ohm_m_s": {"best conducting": {"300 K": [0.17, 1.6, 12, null], "600 K": [0.16, 1.5, 12, null], "900 K": [0.15, 1.4, 11, null]}, "second": {"300 K": [0.16, 1.5, 11, null], "600 K": [0.15, 1.4, 11, null], "900 K": [0.14, 1.3, 11, null]}, "third": {"300 K": [0.16, 1.5, 11, null], "600 K": [0.15, 1.4, 11, null], "900 K": [0.14, 1.3, 11, null]}}, "undoped_seebeck_coefficient_microvolt_per_K": {"900 K": -775}, "undoped_seebeck_coefficient_with_scattering_by_density_of_states_microvolt_per_K": {"900 K": -904}, "undoped_seebeck_coefficient_by_axis_microvolt_per_K": {"best conducting": {"900 K": -767}, "second": {"900 K": -778}, "third": {"900 K": -782}}, "undoped_conductivity_over_relaxation_time_1e18_per_ohm_m_s": {"900 K": 0.00023}, "undoped_conductivity_over_relaxation_time_by_axis_1e18_per_ohm_m_s": {"best conducting": {"900 K": 0.00024}, "second": {"900 K": 0.00022}, "third": {"900 K": 0.00022}}, "undoped_carriers_of_each_sign_per_cm3": {"900 K": 1500000000000000.0}, "fermi_level_above_the_conduction_band_bottom_eV": {"300 K": [-0.01, 0.09, 0.39, null], "600 K": [-0.08, 0.07, 0.38, null], "900 K": [-0.18, 0.02, 0.37, null]}, "conductivity_mass_in_electron_masses": {"300 K": [0.17, 0.18, 0.25, null], "600 K": [0.19, 0.19, 0.25, null], "900 K": [0.2, 0.21, 0.26, null]}, "seebeck_mass_in_electron_masses": {"300 K": [0.16, 0.17, 0.19, null], "600 K": [0.17, 0.17, 0.2, null], "900 K": [0.17, 0.18, 0.2, null]}, "highest_power_factor_over_relaxation_time_1e10_W_per_m_K2_s": {"300 K": 1.6, "600 K": 4.4, "900 K": 7.8}, "doping_at_that_power_factor_per_cm3": {"300 K": 6e+18, "600 K": 2e+19, "900 K": 3e+19}, "seebeck_coefficient_at_that_power_factor_microvolt_per_K": {"300 K": -134, "600 K": -135, "900 K": -137}, "gap_of_these_bands_eV": 1.66}, "ground_state": {"method": "r²SCAN+rVV10", "program": "dft", "energy_above_hull_meV_per_atom": 29, "magnetic_order": "none"}, "notes_on_the_results": {"notes": ["The bands have a gap of 1.66 eV, against a gap of 1.72 eV without spin–orbit coupling.", "Within 0.3 eV of their bottom, the conduction bands have minima at Γ (one valley).", "The undoped values hang on the gap, and the coefficient above all on the assumption that electrons and holes have the same relaxation time. At 900 K they hold only for a perfect crystal, since a real one's defects can outnumber so few carriers. At 900 K the coefficient can be tens of μV/K off, since the sums count no state over 18 kT from the Fermi level. At 300 and 600 K the gap is too wide for the sums to give them.", "A null Seebeck coefficient at one doping is where the Fermi level would lie over 0.5 eV beyond the gap, which wasn't calculated."], "on_the_method": {"known_error": "In our only tests with gaps over 1 eV in r²SCAN, on three oxides and TiCoSb, whose gaps reach 2.2 eV, it fell short of all 14 measured coefficients, typically by a third."}}, "run_times": {"this_property": ["r²SCAN single point, 2 runs (8 atoms): 8 s (50 k-points) and 30 s (200 k-points) on 4 vCPUs.", "r²SCAN single point with band energies, 2 runs (8 atoms, 50 k-points): 9 s (bands at 5 k-points) and 18 s (bands at 106 k-points) on 4 vCPUs (AMD EPYC).", "r²SCAN+SOC single point with band energies, 4 runs (8 atoms, 50 k-points): from 13 s (bands at 5 k-points) to 59 s (bands at 192 k-points) on 16 vCPUs (AMD EPYC), summing to 2.6 min.", "BoltzTraP2, band interpolation and Boltzmann transport (8 atoms, 12 bands, 391 irreducible k-points): 18 s on 4 vCPUs (AMD EPYC).", "BoltzTraP2, band interpolation and search for valleys (8 atoms, 12 bands, 391 irreducible k-points): 14 s on 4 vCPUs (AMD EPYC).", "Together these used 48 vCPU-minutes."]}}